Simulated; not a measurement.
{"formula": "C17H11Cl2N3O", "space_group": "P-1", "property": "electric field gradients and quadrupole couplings", "method": {"name": "r²SCAN+rVV10", "program": "dft", "known_error": "In our tests on 74 crystals, 83 quadrupole couplings of various elements lay typically 10% from the measured ones, and within 25% four times in five, though small ones can be far off."}, "notes": ["The gradients are for atoms at rest. Vzz is the tensor's principal value of largest size. A coupling is the size of eQVzz/h, for the isotope's tabulated quadrupole moment Q (Stone, IAEA, INDC(NDS)-0833, 2021). A site's number counts its element's sites in the structure's order.", "Our tests had no ²H, and no ¹⁴N in a molecule. Where water or a CH₃, NH₃ or NH₄ group turns, a measured coupling is an average, and can be far smaller.", "The remaining notes are on the crystal's structure and ground state.", "In a crystal of molecules, the gap in r²SCAN+rVV10 was typically 35 to 45% narrower than by G₀W₀ in our tests."], "caution": "Some of these results are doubtful; see the notes after them.", "values": {"sites": {"C1": {"Vzz_1e21_V_per_m2": 2.29, "asymmetry": 1.0}, "C2": {"Vzz_1e21_V_per_m2": -2.15, "asymmetry": 0.76}, "C3": {"Vzz_1e21_V_per_m2": 3.16, "asymmetry": 0.03}, "C4": {"Vzz_1e21_V_per_m2": 4.2, "asymmetry": 0.14}, "C5": {"Vzz_1e21_V_per_m2": 3.79, "asymmetry": 0.2}, "C6": {"Vzz_1e21_V_per_m2": -2.68, "asymmetry": 0.24}, "C7": {"Vzz_1e21_V_per_m2": 2.38, "asymmetry": 0.22}, "C8": {"Vzz_1e21_V_per_m2": 2.18, "asymmetry": 0.47}, "C9": {"Vzz_1e21_V_per_m2": 2.52, "asymmetry": 0.26}, "C10": {"Vzz_1e21_V_per_m2": 3.19, "asymmetry": 0.11}, "C11": {"Vzz_1e21_V_per_m2": -3.8, "asymmetry": 0.54}, "C12": {"Vzz_1e21_V_per_m2": 2.32, "asymmetry": 0.42}, "C13": {"Vzz_1e21_V_per_m2": 2.68, "asymmetry": 0.28}, "C14": {"Vzz_1e21_V_per_m2": -3.7, "asymmetry": 0.38}, "C15": {"Vzz_1e21_V_per_m2": 3.22, "asymmetry": 0.08}, "C16": {"Vzz_1e21_V_per_m2": 3.57, "asymmetry": 0.11}, "C17": {"Vzz_1e21_V_per_m2": 2.86, "asymmetry": 0.34}, "H1": {"Vzz_1e21_V_per_m2": 2.82, "asymmetry": 0.07, "isotope": "2H", "quadrupole_coupling_size_MHz": 0.195, "highest_NQR_line_MHz": 0.149}, "H2": {"Vzz_1e21_V_per_m2": 2.9, "asymmetry": 0.07, "isotope": "2H", "quadrupole_coupling_size_MHz": 0.201, "highest_NQR_line_MHz": 0.154}, "H3": {"Vzz_1e21_V_per_m2": 2.9, "asymmetry": 0.07, "isotope": "2H", "quadrupole_coupling_size_MHz": 0.2, "highest_NQR_line_MHz": 0.154}, "H4": {"Vzz_1e21_V_per_m2": 2.9, "asymmetry": 0.06, "isotope": "2H", "quadrupole_coupling_size_MHz": 0.2, "highest_NQR_line_MHz": 0.153}, "H5": {"Vzz_1e21_V_per_m2": 2.92, "asymmetry": 0.08, "isotope": "2H", "quadrupole_coupling_size_MHz": 0.202, "highest_NQR_line_MHz": 0.155}, "H6": {"Vzz_1e21_V_per_m2": 2.75, "asymmetry": 0.06, "isotope": "2H", "quadrupole_coupling_size_MHz": 0.19, "highest_NQR_line_MHz": 0.145}, "H7": {"Vzz_1e21_V_per_m2": 2.86, "asymmetry": 0.05, "isotope": "2H", "quadrupole_coupling_size_MHz": 0.198, "highest_NQR_line_MHz": 0.151}, "H8": {"Vzz_1e21_V_per_m2": 2.76, "asymmetry": 0.1, "isotope": "2H", "quadrupole_coupling_size_MHz": 0.191, "highest_NQR_line_MHz": 0.148}, "H9": {"Vzz_1e21_V_per_m2": 2.83, "asymmetry": 0.08, "isotope": "2H", "quadrupole_coupling_size_MHz": 0.196, "highest_NQR_line_MHz": 0.15}, "H10": {"Vzz_1e21_V_per_m2": 2.82, "asymmetry": 0.06, "isotope": "2H", "quadrupole_coupling_size_MHz": 0.195, "highest_NQR_line_MHz": 0.149}, "H11": {"Vzz_1e21_V_per_m2": 2.89, "asymmetry": 0.02, "isotope": "2H", "quadrupole_coupling_size_MHz": 0.2, "highest_NQR_line_MHz": 0.151}, "O": {"Vzz_1e21_V_per_m2": -17.6, "asymmetry": 0.17, "isotope": "17O", "quadrupole_coupling_size_MHz": 10.9, "highest_NQR_line_MHz": 3.25}, "N1": {"Vzz_1e21_V_per_m2": -6.73, "asymmetry": 0.51, "isotope": "14N", "quadrupole_coupling_size_MHz": 3.33, "highest_NQR_line_MHz": 2.92}, "N2": {"Vzz_1e21_V_per_m2": -8.11, "asymmetry": 0.02, "isotope": "14N", "quadrupole_coupling_size_MHz": 4.01, "highest_NQR_line_MHz": 3.03}, "N3": {"Vzz_1e21_V_per_m2": -8.99, "asymmetry": 0.85, "isotope": "14N", "quadrupole_coupling_size_MHz": 4.44, "highest_NQR_line_MHz": 4.27}, "Cl1": {"Vzz_1e21_V_per_m2": 34.5, "asymmetry": 0.15, "Vzz_axis": "towards a neighbouring C", "isotope": "35Cl", "quadrupole_coupling_size_MHz": 68.2, "highest_NQR_line_MHz": 34.2}, "Cl2": {"Vzz_1e21_V_per_m2": 34.8, "asymmetry": 0.15, "Vzz_axis": "towards a neighbouring C", "isotope": "35Cl", "quadrupole_coupling_size_MHz": 68.7, "highest_NQR_line_MHz": 34.5}}}, "structure": {"cell": {"a": 5.466, "b": 11.432, "c": 12.229, "alpha": 77.45, "beta": 91.52, "gamma": 88.16}, "sites": [["C", "2i", 0.0375, 0.1788, 0.2836], ["C", "2i", 0.1088, 0.4798, 0.1736], ["C", "2i", 0.1324, 0.6944, 0.5309], ["C", "2i", 0.1227, 0.8732, 0.6236], ["C", "2i", 0.2028, 0.1068, 0.2471], ["C", "2i", 0.1909, 0.6321, 0.8111], ["C", "2i", 0.241, 0.6333, 0.4572], ["C", "2i", 0.2377, 0.7967, 0.5539], ["C", "2i", 0.282, 0.924, 0.9401], ["C", "2i", 0.3052, 0.2265, 0.057], ["C", "2i", 0.3397, 0.831, 0.0318], ["C", "2i", 0.3574, 0.1331, 0.1512], ["C", "2i", 0.4334, 0.2251, 0.5698], ["C", "2i", 0.459, 0.6732, 0.409], ["C", "2i", 0.4352, 0.9423, 0.8501], ["C", "2i", 0.455, 0.8358, 0.5026], ["C", "2i", 0.4545, 0.2444, 0.9658], ["H", "2i", 0.0377, 0.3368, 0.4316], ["H", "2i", 0.1593, 0.5549, 0.4375], ["H", "2i", 0.1226, 0.9828, 0.9391], ["H", "2i", 0.1443, 0.2851, 0.0523], ["H", "2i", 0.2168, 0.5585, 0.1534], ["H", "2i", 0.2194, 0.0158, 0.2976], ["H", "2i", 0.2645, 0.1943, 0.6084], ["H", "2i", 0.3709, 0.6687, 0.8113], ["H", "2i", 0.3923, 0.0153, 0.7786], ["H", "2i", 0.4085, 0.3161, 0.894], ["H", "2i", 0.4602, 0.0861, 0.4797], ["O", "2i", 0.1612, 0.9807, 0.6057], ["N", "2i", 0.0114, 0.303, 0.2356], ["N", "2i", 0.1351, 0.5198, 0.8517], ["N", "2i", 0.207, 0.3751, 0.2265], ["Cl", "2i", 0.1555, 0.81, 0.1477], ["Cl", "2i", 0.3967, 0.4051, 0.6787]], "relaxed_in": "r²SCAN+rVV10", "starting_structure": "a measured one from the Crystallography Open Database"}, "ground_state": {"method": "r²SCAN+rVV10", "program": "dft", "energy_above_hull_meV_per_atom": 354, "magnetic_order": "none"}, "notes_on_the_results": {"notes": ["By Löwdin's projections, Cl1's p orbital along the axis of Vzz holds 1.28 electrons, and the two across it 1.93 each on average; Cl2's p orbital along the axis of Vzz holds 1.26 electrons, and the two across it 1.93 each on average. These counts move charge from anions to cations, so they compare only between sites with like neighbours, and to about 0.03 electron. In our tests such counts followed large changes of a gradient, but not always those of about 10%.", "Where the asymmetry is near 1, Vzz's sign and axis say little.", "The remaining notes are on the crystal's structure and ground state.", "Its volume ends 8% smaller than in the measured structure from which it began. The calculation leaves out thermal and zero-point expansion."]}, "run_times": {"this_property": ["r²SCAN+rVV10 single point with electric field gradients (68 atoms, 60 k-points): 22 s on 16 vCPUs (AMD EPYC).", "r²SCAN+rVV10 single point (68 atoms, 60 k-points): 58 s on 16 vCPUs (Intel Xeon).", "Together these used 21 vCPU-minutes."]}}